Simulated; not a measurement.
{"formula": "ScGaCr2O6", "space_group": "R3", "property": "Bader charges", "method": {"name": "r²SCAN+U (U = 1 eV on Cr), with Bader's analysis of the density", "program": "our DFT code", "known_error": "In our tests on over 100 crystals, our DFT code's and VASP's mean charges of an element differed by 0.01 e in the median, and by about 0.3 e at most, in perchlorates, where our DFT code's match a calculation with all the electrons."}, "notes": ["A Bader charge is not an oxidation state: in a salt it's usually smaller, and in an alloy it also counts how the atoms share the space.", "Our own script averages the atoms' charges, and gives any maximum of the density on a bond between two like atoms of a non-metal or metalloid to those atoms.", "The remaining notes are on the crystal's structure and ground state.", "In our tests on oxides, the gap in r²SCAN with a U missed measured ones by 0.5 eV on average, and was about as often too wide as too narrow.", "r²SCAN+U can choose the wrong magnetic order, or give one to a crystal that really has none."], "values": {"mean_charges_e": {"Sc": 2.09, "Ga": 1.99, "Cr": 1.87, "O": -1.3}, "mean_basin_volumes_Å3": {"Sc": 8.3, "Ga": 7.3, "Cr": 7.8, "O": 11.8}}, "structure": {"cell": {"a": 5.079, "c": 13.655}, "sites": [["Sc", "3a", 0, 0, 0], ["Ga", "3a", 0, 0, 0.4956], ["Cr", "3a", 0, 0, 0.291], ["Cr", "3a", 0, 0, 0.7926], ["O", "9b", 0.0033, 0.3103, 0.8868], ["O", "9b", 0.0204, 0.7155, 0.39]], "relaxed_in": "r²SCAN+U (U = 1 eV on Cr)", "starting_structure": "a calculated one from the Alexandria database"}, "ground_state": {"method": "r²SCAN+U", "program": "our DFT code", "energy_above_hull_meV_per_atom": 38, "magnetic_order": "ferromagnetic"}, "run_times": {"this_property": ["Our DFT code, r²SCAN+U single point with Bader charges (10 atoms, 8×8×8 k-mesh, spin-polarised): 22 s on 16 vCPUs (AMD EPYC)."]}}